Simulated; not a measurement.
{"material": "amorphous Cu₅₈.₆Zr₄₁.₄", "nominal_atomic_percent": {"Cu": 58.6, "Zr": 41.4}, "how_its_cells_were_made": "The learned potential PET-MAD-S 1.6 cooled 6 melts of about 99 atoms (starting temperature 1600 to 1800 K) at 13 to 14 K/ps, with its pressure corrected to DFT's, to 45% of their starting temperature, and then to 300 K in a few ps. VASP, in r²SCAN at one k-point, without spin, then relaxed each glass's atoms and volume at 0 K. So fast a quench leaves more disorder than a real glass has, and the composition may really crystallise or unmix.", "cell": "Number 1 of 6. One cell's values scatter about the glass's.", "atoms_in_the_cell": {"Cu": 58, "Zr": 41}, "structure": {"method": "A learned potential's quench, relaxed in r²SCAN by VASP.", "cubic_cell_side_angstrom": 11.747, "positions_angstrom": {"Cu": [[6.64, 4.87, 3.53], [4.46, 0.09, 1.39], [7.32, 9.8, 4.28], [5.22, 9.5, 5.46], [8.62, 3.66, 2.57], [1.11, 2.94, 0.75], [2.07, 0.48, 0.39], [9.87, 10.46, 11.34], [6.33, 1.21, 0.17], [4.02, 5.85, 11.65], [1.26, 0.98, 4.42], [2.95, 4.84, 6.19], [2.87, 8.78, 4.54], [7.86, 2.86, 4.68], [11.33, 0.64, 6.05], [0.87, 6.12, 5.48], [10.47, 2.79, 1.34], [5.32, 4.57, 7.42], [0.02, 10.09, 7.61], [6.02, 4.52, 1.05], [8.19, 0.43, 7.91], [7.67, 4.32, 8.81], [5.43, 4.55, 9.96], [10.64, 0.44, 8.44], [5.2, 6.62, 2.1], [2.66, 2.31, 5.8], [6.79, 2.58, 6.99], [2.44, 4.85, 1.51], [2.74, 6.39, 3.75], [5.03, 8.24, 7.5], [4.3, 4.47, 2.91], [6.7, 8.57, 9.34], [10.92, 3.84, 10.97], [1.86, 2.05, 10.27], [9.33, 2.47, 9.47], [8.67, 0.24, 3.76], [6.54, 6.39, 8.26], [1.41, 8.06, 8.43], [6.91, 7.48, 3.84], [11.08, 11.08, 3.5], [6.68, 11.19, 2.34], [8.79, 8.29, 11.5], [8.79, 7.17, 9.11], [4.26, 9.34, 9.71], [8.38, 0.42, 10.33], [3.17, 9.99, 0.3], [6.91, 8.42, 1.42], [4.79, 8.18, 0.05], [0.93, 10.35, 5.33], [9.61, 5.91, 11.28], [2.4, 7.99, 10.64], [2.64, 7.28, 6.47], [0.01, 2.81, 8.9], [4.41, 1.13, 7.25], [10.77, 7.66, 1.24], [0.3, 0.98, 2.01], [9.26, 7.73, 4.53], [1.16, 5.7, 7.98]], "Zr": [[6.22, 2.15, 2.6], [3.22, 3.36, 8.45], [11.5, 5.27, 1.64], [10.85, 7.68, 6.88], [6.32, 2.02, 9.44], [3.78, 6.51, 8.93], [2.31, 7.53, 1.39], [8.48, 6.27, 2.05], [4.03, 0.13, 4.62], [1.61, 0.75, 7.76], [1.46, 4.0, 3.9], [6.56, 10.36, 11.29], [7.71, 5.19, 6.02], [4.96, 6.55, 5.27], [6.81, 6.52, 11.06], [4.82, 9.22, 2.74], [2.95, 9.87, 7.07], [1.31, 10.42, 9.91], [3.93, 0.3, 10.21], [0.2, 8.13, 3.75], [8.88, 0.65, 1.2], [0.21, 10.0, 0.9], [0.39, 3.49, 6.47], [7.59, 8.28, 6.59], [10.54, 2.12, 3.9], [9.2, 9.84, 8.9], [8.18, 3.55, 11.64], [4.96, 3.18, 5.17], [11.33, 7.73, 10.39], [1.47, 5.04, 10.57], [11.22, 1.13, 11.03], [6.81, 0.39, 5.45], [9.7, 10.38, 5.75], [10.3, 5.12, 4.6], [9.42, 2.44, 6.82], [5.92, 10.84, 8.1], [2.97, 1.95, 2.53], [2.08, 10.67, 2.78], [4.01, 3.1, 11.65], [10.23, 5.07, 8.58], [9.13, 9.49, 2.4]]}}, "density": {"method": "The volume that VASP's r²SCAN gave after the learned potential's quench.", "known_error": "Against 31 measured amorphous metals it was 3% high on average, and its root-mean-square error in a change was 9%.", "g_per_cm3": 7.61}, "resistivity": {"method": "Calculated by the Kubo–Greenwood formula, in r²SCAN without spin, by our plane-wave PAW DFT code, at 500 eV on a shifted 3×3×3 mesh. The formula's delta function is broadened to a half-width of 0.1 eV at 1/e of its height. The conductivity is averaged over the axes. The structure is VASP's relaxed one, with no thermal motion, so the temperature enters only by the Fermi function. Spin–orbit coupling, localisation beyond the cell, and a real sample's impurities, voids and surfaces are left out.", "known_error": "It narrowly missed our bar on 93 measured amorphous metals with under 40% of Mn, Fe and Co. It was about 10% low on average, and the root-mean-square error of the logarithm was 26% (32% among films), against 53% for one constant. By a split made afterwards, the 71 that are based on transition metals give 21% against 28%, with 83% of clearly different pairs in the right order, where our bar is 85%. All ten that measure over 300 µΩ cm came out at 0.4 to 0.7 of that. Only one of the 93 held nitrogen, and none was a boride or phosphide of an early transition metal.", "cautions": ["Some of these results are doubtful; see the notes after them."], "at_300_k_microohm_cm": 178.0, "at_other_broadenings_microohm_cm": {"0.05 eV": 206.0, "0.2 eV": 171.0, "0.4 eV": 165.0}, "notes_on_the_results": {"cautions": ["In this cell, the program found no broadening at which the conductivity is level at 300 K.", "Among the checked alloys that were calculated at 100 to 200 µΩ cm, one constant did as well as this method (22%), so a small difference from another such alloy may not be real."]}}, "density_of_states": {"method": "Our sums over the same levels, in r²SCAN without spin, by our plane-wave PAW DFT code, each broadened by exp(−x²/s²) with s = 0.15 eV, and counting both spins.", "known_error": "It wasn't checked against measurements. A measured Sommerfeld coefficient is larger than the bare one, by the electrons' coupling to vibrations and spins.", "at_the_fermi_level_per_ev_and_atom": 0.7}, "run_times": ["r²SCAN ground state and Kubo–Greenwood sums in our DFT code (99 atoms): 328 s on 16 vCPUs (AMD EPYC)."]}